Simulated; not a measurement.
{"material": "amorphous SiO₂/largely crystalline HfO₂ with an oxide layer of 50% Be and 50% Nb", "family": "dipole layers between amorphous silica and largely crystalline hafnia", "design": {"dopant": "Nb", "codopant": "Be", "share": 50}, "added_cations_1e14_per_cm2": {"Be": 3.63, "Nb": 3.63}, "method": "Learned potentials made this structure. NEP89 quenched the two films, and PET-MAD relaxed them, and then, with every mass set to 25 u, melted the middle of the stack at 5000 K, held it at 3200 K for 4.5 ps, cooled it to 1400 K in 9 ps and then to 100 K, and relaxed it. r²SCAN at 500 eV (PAW, Γ point, dipole correction) then relaxed it for up to 12 steps, towards 0.12 eV/Å. Atoms tagged 0 stayed where the potentials put them, and those tagged 2 moved as one body. The undoped stacks' and crystalline oxides' values were calculated beforehand in the DFT code, with the same PAW files. A threshold shift is the vacuum step of a blank, which is the same stack with a layer of HfO₂, less this stack's.", "check_against_measurements": "This method missed its check: for six elements, differences between mean shifts were 0.32 V off, where 0.25 was allowed and predicting no change gives 0.44. That supports a large change's direction, and not its size. The other quantities are unchecked. No measured shift was compared for Be. No measured shift was compared for Nb.", "limits": "There is no silicon channel, gate metal or fixed charge, and the layer was put at the interface by hand. The potentials have no explicit long-range electrostatics. PET-MAD's energies favour large dipoles more than r²SCAN's do, so it probably exaggerates differences between layers. The slab's free faces can set its gap. The melt's height is fixed by an assumed volume for each oxide, which the added thickness mostly repeats.", "note": "This is one small glass. Its step scatters from glass to glass by 0.6 to 1.2 V, depending on the layer, so only the mean of many is a prediction. A state's shares are as the DFT code divides it among the atoms, and another division would give other shares.", "zero_of_the_shifts": "The blank only adds HfO₂ to HfO₂, which should shift nothing, yet its vacuum step lies 0.26 ± 0.05 V from that of the stack with no layer, for an unknown cause. So the zero of these shifts is unsure by about that much, and those from the blank were mostly more negative than the measured ones. This layer's mean shift is negative from the blank and positive from the stack with no layer, so the calculation doesn't show which way it moves a threshold.", "threshold_shift_of_all_cells_V": {"mean": -0.103, "standard_error": 0.074, "cells": 126, "mean_from_the_stack_with_no_layer": 0.166}, "r2SCAN": {"vacuum_step_hafnia_less_silica_eV": -0.958, "slab_gap_eV": 3.693, "highest_filled_state_shares": {"Si": 0.0, "O": 0.95, "Hf": 0.03, "Be": 0.0, "Nb": 0.01}, "lowest_empty_state_shares": {"Si": 0.0, "O": 0.31, "Hf": 0.06, "Be": 0.0, "Nb": 0.63}, "threshold_shift_V": -0.438, "largest_force_left_eV_per_angstrom": 0.07, "dopants": {"Be": {"effective_coordination_number": 3.25, "oxygen_bond_angstrom": 1.583, "share_of_its_oxygens_on_Si": 0.17, "share_of_its_oxygens_on_Hf": 0.67}, "Nb": {"effective_coordination_number": 4.66, "oxygen_bond_angstrom": 1.926, "share_of_its_oxygens_on_Si": 0.06, "share_of_its_oxygens_on_Hf": 0.72}}, "Si_O_Si_bridges": 47, "oxygens_on_one_Si": 2, "O_O_bonds": 0}, "structure_from_the_learned_potentials": {"cell_angstrom": [10.5, 10.5, 29.0], "elements": "Si O O Si O O O O O O O O O O Si O O O O Si O Si O Si O O O Si O O Si O Si Si O O O O O Si O O Si Si Si Si Si O O O O O O Si Si O O O Si Si Si Si O O O O O O Si Si O O O O Hf O O Hf Hf O O Hf O O O O O Hf Hf O O Hf Hf O O Hf O O O O O Hf O O O Hf Hf Hf O O Hf O O O Hf O O O O O O O O Hf O Hf Hf Hf Hf O O O O O O O O Hf Hf Hf Hf O O O O O O Be O O Nb O Nb Be O O O Nb O Be Be Nb O O O O", "tags": "1001111100110100100000001010110110011001000101000001100100111100111110012212212222211111122211212111212122211212122211221122112121112212122211111111111111111111111111", "positions_angstrom": [[5.378, 5.217, 10.055], [6.033, 1.217, 6.461], [3.886, 8.082, 8.777], [3.138, 4.485, 11.951], [9.118, 0.426, 12.444], [10.223, 6.689, 11.638], [10.199, 0.462, 9.974], [3.262, 2.946, 12.518], [4.447, 2.524, 8.187], [1.002, 2.716, 5.424], [1.186, 1.216, 12.109], [7.532, 2.094, 11.288], [8.086, 0.843, 8.147], [1.566, 7.819, 9.979], [3.244, 1.565, 8.717], [6.092, 9.52, 7.993], [1.506, 4.682, 11.93], [9.304, 9.105, 8.196], [6.905, 5.936, 6.189], [1.547, 9.244, 6.028], [5.449, 5.414, 8.44], [9.769, 4.477, 8.657], [0.288, 3.91, 7.556], [2.596, 6.413, 6.151], [6.367, 0.035, 12.493], [10.462, 9.365, 5.749], [7.859, 10.054, 10.372], [6.982, 0.121, 7.163], [10.288, 6.072, 17.49], [3.936, 4.559, 10.506], [2.14, 1.703, 6.039], [9.2, 4.226, 11.733], [5.063, 6.774, 12.526], [4.805, 9.402, 8.964], [7.857, 9.764, 6.095], [8.816, 3.354, 9.343], [3.967, 5.584, 12.867], [8.753, 5.523, 7.966], [1.642, 5.239, 5.553], [2.759, 1.564, 11.827], [5.622, 3.816, 6.288], [9.032, 7.354, 6.132], [8.516, 5.862, 6.402], [7.671, 0.531, 11.671], [4.952, 2.414, 6.637], [0.006, 0.242, 11.577], [9.152, 8.893, 6.56], [4.192, 6.049, 6.131], [2.104, 0.169, 5.487], [2.278, 7.878, 5.446], [9.487, 4.816, 5.541], [2.831, 1.826, 10.23], [1.943, 7.277, 12.654], [5.515, 5.344, 6.804], [2.284, 7.912, 8.528], [5.18, 9.524, 10.501], [2.138, 6.531, 7.706], [2.01, 1.713, 7.675], [8.908, 10.362, 9.16], [0.97, 7.752, 11.493], [0.035, 5.119, 11.357], [8.044, 3.529, 10.76], [3.814, 0.082, 8.555], [1.738, 9.137, 7.631], [0.241, 5.078, 9.761], [9.79, 9.477, 15.174], [5.465, 6.59, 10.957], [3.703, 0.317, 12.288], [4.962, 9.811, 12.058], [0.465, 4.179, 5.966], [3.65, 2.209, 5.689], [4.668, 8.37, 12.785], [7.327, 10.12, 23.51], [2.079, 3.109, 23.527], [7.52, 4.837, 19.455], [2.079, 10.113, 23.515], [4.522, 6.606, 23.576], [10.255, 7.835, 16.393], [5.951, 3.109, 22.036], [9.766, 3.113, 23.573], [7.326, 3.116, 23.503], [0.706, 10.114, 22.043], [9.768, 6.616, 23.567], [4.834, 7.365, 15.912], [8.636, 6.516, 19.584], [0.842, 6.681, 19.814], [8.583, 2.839, 19.006], [3.203, 8.701, 16.099], [4.984, 6.609, 18.331], [2.079, 6.616, 23.526], [4.522, 3.104, 23.571], [0.708, 3.115, 22.052], [2.25, 8.407, 19.393], [0.977, 10.197, 19.944], [10.091, 4.864, 21.758], [7.13, 1.44, 19.467], [2.115, 8.361, 21.563], [3.642, 10.009, 19.617], [1.794, 1.234, 18.127], [6.315, 10.036, 19.929], [7.363, 8.363, 21.558], [5.2, 9.978, 18.1], [10.09, 8.365, 21.752], [1.252, 4.005, 17.502], [2.118, 4.866, 21.57], [8.621, 8.364, 23.14], [3.371, 1.356, 23.148], [2.958, 1.384, 19.688], [7.214, 0.628, 17.558], [7.365, 4.871, 21.554], [10.348, 1.341, 19.09], [4.522, 10.106, 23.574], [4.945, 1.482, 18.637], [9.768, 10.114, 23.566], [8.618, 1.364, 23.137], [7.362, 1.364, 21.552], [10.002, 1.554, 17.092], [8.262, 7.036, 15.881], [10.09, 1.367, 21.753], [4.835, 1.357, 21.752], [9.537, 8.363, 18.214], [7.127, 9.24, 14.775], [4.84, 4.86, 21.761], [3.371, 8.356, 23.149], [6.209, 3.25, 19.939], [7.927, 8.577, 19.415], [8.618, 4.864, 23.14], [1.736, 2.033, 16.264], [5.952, 10.11, 22.041], [0.889, 2.949, 19.962], [3.321, 6.589, 19.605], [3.75, 5.062, 17.72], [2.115, 1.368, 21.564], [4.838, 8.358, 21.758], [3.894, 8.332, 18.0], [7.328, 6.615, 23.519], [3.642, 2.702, 16.492], [0.709, 6.614, 22.049], [5.957, 6.61, 22.046], [3.374, 4.857, 23.154], [2.194, 4.842, 19.237], [0.396, 6.226, 14.969], [6.508, 8.303, 17.958], [1.553, 8.399, 17.412], [0.435, 9.229, 11.868], [8.865, 3.875, 16.164], [1.737, 0.382, 15.24], [0.786, 9.802, 14.846], [6.12, 6.484, 19.967], [1.537, 8.397, 14.889], [4.842, 3.355, 17.719], [3.523, 3.332, 19.455], [0.054, 4.657, 16.115], [10.023, 6.8, 18.891], [8.169, 1.164, 14.939], [8.789, 0.093, 19.589], [6.274, 5.035, 17.892], [8.148, 2.024, 16.504], [4.317, 10.242, 16.328], [8.43, 10.128, 14.818], [1.328, 7.12, 14.027], [6.668, 7.556, 15.195], [6.687, 4.384, 10.55], [6.328, 6.605, 13.561], [6.361, 2.85, 16.711], [0.892, 3.371, 15.035]]}, "structure_after_r2SCAN": {"cell_angstrom": [10.5, 10.5, 29.0], "elements": "Si O O Si O O O O O O O O O O Si O O O O Si O Si O Si O O O Si O O Si O Si Si O O O O O Si O O Si Si Si Si Si O O O O O O Si Si O O O Si Si Si Si O O O O O O Si Si O O O O Hf O O Hf Hf O O Hf O O O O O Hf Hf O O Hf Hf O O Hf O O O O O Hf O O O Hf Hf Hf O O Hf O O O Hf O O O O O O O O Hf O Hf Hf Hf Hf O O O O O O O O Hf Hf Hf Hf O O O O O O Be O O Nb O Nb Be O O O Nb O Be Be Nb O O O O", "tags": "1001111100110100100000001010110110011001000101000001100100111100111110012212212222211111122211212111212122211212122211221122112121112212122211111111111111111111111111", "positions_angstrom": [[5.453, 5.248, 10.059], [6.033, 1.217, 6.461], [3.886, 8.082, 8.777], [3.245, 4.542, 11.972], [9.158, 0.409, 12.509], [10.325, 6.71, 11.703], [10.195, 0.514, 9.994], [3.323, 2.982, 12.518], [4.447, 2.524, 8.187], [1.002, 2.716, 5.424], [1.218, 1.236, 12.147], [7.641, 2.134, 11.342], [8.086, 0.843, 8.147], [1.517, 7.832, 9.927], [3.244, 1.565, 8.717], [6.092, 9.52, 7.993], [1.616, 4.745, 11.883], [9.304, 9.105, 8.196], [6.905, 5.936, 6.189], [1.547, 9.244, 6.028], [5.449, 5.414, 8.44], [9.769, 4.477, 8.657], [0.288, 3.91, 7.556], [2.596, 6.413, 6.151], [6.348, 0.157, 12.459], [10.462, 9.365, 5.749], [7.898, 10.084, 10.406], [6.982, 0.121, 7.163], [10.731, 6.493, 17.429], [4.032, 4.574, 10.528], [2.14, 1.703, 6.039], [9.294, 4.252, 11.743], [5.232, 6.831, 12.512], [4.805, 9.402, 8.964], [7.857, 9.764, 6.095], [8.855, 3.344, 9.361], [4.122, 5.634, 12.871], [8.753, 5.523, 7.966], [1.642, 5.239, 5.553], [2.792, 1.609, 11.83], [5.622, 3.816, 6.288], [9.032, 7.354, 6.132], [8.516, 5.862, 6.402], [7.702, 0.567, 11.697], [4.952, 2.414, 6.637], [0.045, 0.262, 11.583], [9.152, 8.893, 6.56], [4.192, 6.049, 6.131], [2.104, 0.169, 5.487], [2.278, 7.878, 5.446], [9.487, 4.816, 5.541], [2.826, 1.844, 10.23], [2.165, 7.413, 12.501], [5.515, 5.344, 6.804], [2.284, 7.912, 8.528], [5.204, 9.556, 10.486], [2.138, 6.531, 7.706], [2.01, 1.713, 7.675], [8.921, 10.374, 9.164], [1.035, 7.787, 11.47], [0.121, 5.156, 11.356], [8.122, 3.567, 10.791], [3.814, 0.082, 8.555], [1.738, 9.137, 7.631], [0.23, 5.125, 9.751], [10.361, 9.864, 14.951], [5.548, 6.642, 10.918], [3.712, 0.338, 12.275], [4.99, 9.86, 12.035], [0.465, 4.179, 5.966], [3.65, 2.209, 5.689], [4.805, 8.424, 12.784], [7.891, 10.633, 23.43], [2.643, 3.622, 23.448], [8.02, 5.412, 19.366], [2.643, 10.627, 23.436], [5.086, 7.119, 23.497], [10.686, 8.265, 16.303], [6.515, 3.622, 21.956], [10.33, 3.626, 23.494], [7.89, 3.63, 23.424], [1.27, 10.628, 21.964], [10.332, 7.129, 23.488], [5.437, 7.986, 15.776], [9.161, 7.064, 19.559], [1.366, 7.201, 19.711], [9.197, 3.262, 18.912], [3.672, 9.349, 15.996], [5.492, 7.128, 18.235], [2.642, 7.129, 23.446], [5.086, 3.617, 23.492], [1.272, 3.629, 21.973], [2.752, 8.907, 19.273], [1.554, 10.697, 19.859], [10.655, 5.377, 21.678], [7.706, 1.947, 19.382], [2.679, 8.875, 21.484], [4.208, 10.473, 19.549], [2.385, 1.767, 18.072], [6.886, 10.573, 19.879], [7.927, 8.877, 21.479], [5.756, 10.452, 18.035], [10.654, 8.878, 21.672], [1.806, 4.443, 17.437], [2.682, 5.38, 21.491], [9.185, 8.878, 23.061], [3.935, 1.87, 23.069], [3.561, 1.856, 19.633], [7.784, 1.007, 17.513], [7.929, 5.385, 21.475], [10.91, 1.868, 19.007], [5.086, 10.62, 23.494], [5.509, 1.972, 18.596], [10.332, 10.628, 23.487], [9.182, 1.877, 23.058], [7.926, 1.878, 21.472], [10.559, 1.928, 17.004], [8.694, 7.46, 15.762], [10.654, 1.88, 21.674], [5.399, 1.87, 21.672], [10.037, 8.829, 18.1], [7.727, 9.513, 14.36], [5.404, 5.374, 21.681], [3.934, 8.869, 23.07], [6.786, 3.772, 19.827], [8.495, 9.14, 19.37], [9.182, 5.377, 23.061], [2.383, 2.481, 16.2], [6.516, 10.623, 21.962], [1.456, 3.492, 19.887], [3.848, 7.106, 19.506], [4.286, 5.544, 17.646], [2.679, 1.882, 21.484], [5.402, 8.871, 21.679], [4.378, 8.842, 17.856], [7.892, 7.128, 23.44], [4.25, 3.194, 16.415], [1.273, 7.128, 21.969], [6.521, 7.124, 21.966], [3.938, 5.37, 23.074], [2.75, 5.31, 19.164], [0.919, 6.654, 14.95], [7.007, 8.774, 18.033], [2.021, 8.898, 17.266], [0.453, 9.249, 11.815], [9.434, 4.233, 16.063], [2.378, 0.684, 15.314], [1.376, 10.172, 14.752], [6.606, 6.888, 19.888], [2.179, 8.813, 14.656], [5.43, 3.854, 17.682], [4.101, 3.828, 19.397], [0.588, 5.066, 16.07], [10.529, 7.283, 18.813], [8.661, 1.491, 14.858], [9.378, 0.589, 19.538], [6.792, 5.55, 17.771], [8.71, 2.367, 16.412], [4.915, 10.807, 16.28], [9.013, 10.502, 14.386], [1.828, 7.484, 13.967], [7.148, 7.9, 14.903], [6.766, 4.418, 10.557], [6.573, 6.722, 13.44], [6.98, 3.278, 16.755], [1.475, 3.782, 14.988]]}, "run_times": ["melt and quench of 2 cells with the learned potential PET-MAD, 64 runs (166 atoms): 3,505 to 8,430 s each on 4 vCPUs (AMD EPYC).", "r²SCAN relaxation, 128 runs (166 atoms): 115 to 928 s each on 16 vCPUs (AMD EPYC, Intel Xeon).", "HSE06 single point, 4 runs (166 atoms): 408 to 660 s each on 16 vCPUs (AMD EPYC, Intel Xeon)."]}